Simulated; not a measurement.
{"formula": "Sr5Al2Sb6", "space_group": "Pnma", "property": "point defect", "of": {"defect": "N on Sb's site", "site": ["Sb", "8d", 0.1731, 0.5557, 0.1703]}, "method": {"name": "r²SCAN+rVV10 supercell at one k-point, searched from several starting structures in PBEsol, corrected for its size, and set against HSE06's band edges", "program": "VASP 6.6.1, with our DFT code for the band edges and the permittivity, and pydefect 0.10.1 for the correction"}, "notes": ["N₂ is taken as no richer than at 1000 K and 1 bar, and all else is at 0 K.", "The remaining notes are on the crystal's structure and ground state.", "Without spin–orbit coupling, a narrow gap in r²SCAN+rVV10 of a compound of Sb, Te, Hg or Tl can be too wide as well as too narrow."], "caution": "Some of these results are doubtful; see the notes after them.", "values": {"host_band_gap_eV": 1.29, "stable_charges": [0], "transition_levels": [], "formation_energy_with_fermi_level_at_valence_band_top_eV": {"0": 2.88, "-1": 4.23, "-2": 5.7}, "formation_energy_with_fermi_level_in_mid_gap_eV": 2.88, "growth_for_these_energies": {"favours_the_defect": "most", "chemical_potentials_from_elements_at_0_K_eV": {"N": -2.87, "Sb": -0.15}, "in_equilibrium_with": ["solid Sr₂Sb₃ from the Materials Project", "solid Sr₃AlSb₃ from the Materials Project", "solid AlN from the Materials Project"]}}, "structure": {"cell": {"a": 12.142, "b": 10.366, "c": 13.404}, "sites": [["Sr", "4c", 0.1618, 0.25, 0.1862], ["Sr", "8d", 0.0804, 0.0257, 0.763], ["Sr", "8d", 0.1688, 0.0212, 0.4648], ["Al", "4c", 0.3114, 0.25, 0.799], ["Al", "4c", 0.4216, 0.25, 0.5665], ["Sb", "4c", 0.1491, 0.25, 0.9359], ["Sb", "4c", 0.3549, 0.25, 0.3779], ["Sb", "4c", 0.4542, 0.25, 0.1213], ["Sb", "4c", 0.5018, 0.25, 0.9095], ["Sb", "8d", 0.1731, 0.5557, 0.1703]], "relaxed_in": "r²SCAN+rVV10", "starting_structure": "a calculated one from the Materials Project"}, "ground_state": {"method": "r²SCAN+rVV10", "program": "our DFT code", "energy_above_hull_meV_per_atom": 0, "magnetic_order": "none"}, "notes_on_the_results": {"notes": ["Charges from +2 to −2 were calculated, in a supercell of 52 atoms whose images lie 10.4 Å apart. There, at one mean-value k-point, away from Γ, VASP relaxed 20 defect structures with PBEsol, and then, with r²SCAN+rVV10, the best at each charge that the defect held. A relaxation stops, often at its first step in the second functional, once it is predicted to gain under 4 meV more in the first or 8 meV in the second, and that gain is counted. One that runs out of steps may have up to 50 meV left. The size correction (after Kumagai and Oba) uses a static permittivity of 16 to 21 by axis. Of three sites it is on the one that is lowest at a charge of 0, by 1.18 and 1.71 eV in PBEsol. Its other charges were started only there, and on another site its levels may differ. Of the five sites that Sb has, only three were calculated.", "Aligned by the mean electrostatic potential, HSE06's valence-band top lies 0.16 eV below r²SCAN+rVV10's, and its conduction-band bottom 0.08 eV above r²SCAN+rVV10's, whose gap is 1.05 eV with the supercell's settings. These values leave out spin–orbit coupling, which narrows the ground state's gap by 0.07 eV. Unless it is said below, a deep level stays put while those edges move, so its depth changes by that edge's shift.", "The defect is neutral at every Fermi level, with no level in the gap. No negative state was found to be stable in the gap (though the crossing (0/−1) lies only 0.06 eV inside the conduction band).", "At a charge of 0, it has 2 Al at 1.86 Å and 1 Sr at 2.55 Å, where Sb had 2 Al at 2.66 to 2.70 Å and 2 Sr at 3.18 to 3.22 Å (of which 1 Sr is now 3.53 Å away), and lies 0.8 Å off the site.", "With the Fermi level at the valence-band top, the formation energy is 4.37 eV at a charge of +2. By these runs that charge is never stable, and in a larger cell the defect may not keep it.", "At a charge of −1 and −2, where it isn't stable, the last carriers may be the band's own, which only so small a cell holds near the defect. An electron that might trap itself beside it wasn't sought. Only the nearest neighbours are listed, so longer bonds may be left out.", "Another form of this crystal is 2 meV per atom lower, so this one may be unstable to a distortion that this supercell can't hold."], "on_the_method": {"known_error": "This sort of defect wasn't checked systematically, but donors' levels deeper than 0.1 eV were 0.4 eV from measured ones on average, and anion vacancies' 0.6 eV; formation energies were 0.5 eV off for Schottky and Frenkel pairs, nearly all in halides, and a like calculation of neutral oxygen vacancies was 0.8 eV off."}}, "run_times": {"this_property": ["Our DFT code, r²SCAN single point, 2 runs (52 atoms): 15 s (8 k-points) and 30 s (24 k-points) on 16 vCPUs (AMD EPYC).", "Our DFT code, r²SCAN single point with band energies, 4 runs (52 atoms): from 29 s (3×3×3 k-mesh, bands at 4 k-points) to 73 s (8 k-points, bands at 43 k-points) on 16 vCPUs (AMD EPYC), summing to 3.2 min.", "Our DFT code, HSE06 single point with band energies (52 atoms, 4 k-points, bands at 2 k-points): 38 min on 32 vCPUs (AMD EPYC).", "Our DFT code, r²SCAN DFPT Γ-point phonons, permittivity and Born charges with their ground state (52 atoms, 3×3×3 k-mesh, further k-points of its own for the field's response): 17 min on 16 vCPUs (AMD EPYC).", "pydefect, finite-size charge corrections, 18 runs: 2 to 3 s each on 4 vCPUs (AMD EPYC), summing to 46 s.", "Its runs, timed or not, include those on the perfect crystal, and any on an element, but not those behind its hull of competing phases."]}}